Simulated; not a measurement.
{"formula": "Tl2OsBr6", "space_group": "I4/mmm", "property": "electric field gradients and quadrupole couplings", "method": {"name": "r²SCAN+rVV10", "program": "dft", "known_error": "These runs use the DFT code's usual PAW data, as the ground state did."}, "notes": ["The gradients are for atoms at rest. Vzz is the tensor's principal value of largest size. A coupling is the size of eQVzz/h, for the isotope's tabulated quadrupole moment Q (Stone, IAEA, INDC(NDS)-0833, 2021). A site's number counts its element's sites in the structure's order.", "Spin–orbit coupling is left out, which can move the gradients at and beside Tl and Os. In our tests it moved some heavy elements' by next to nothing, and Bi's in Bi₂Se₃ by over half.", "We haven't compared a gradient at Tl and Os with measurement, so the known error doesn't cover it.", "The gradients are those of the magnetic state, whose order, uneven filling of the orbitals or slight distortion can give a site a gradient or an asymmetry that the structure's symmetry forbids. Where it makes a site's atoms differ, the largest is given. An NQR line leaves out the hyperfine field of that order, which would split it.", "The gradient at Os depends on how its open d shell is filled, which spin–orbit coupling, left out here, can change. In our tests on four salts of Fe with nearly degenerate d orbitals, the splittings were mostly 1.6 to 3 times too large.", "The remaining notes are on the crystal's structure and ground state.", "Without a U, the gap in r²SCAN+rVV10 of a compound with moments on an open d shell can be several times too narrow.", "With spin–orbit coupling a gap in r²SCAN+rVV10 is usually too narrow, so it needn't be nearer the real one than the gap without.", "The magnetic orders were compared without spin–orbit coupling, which is strong on Os, and can change which is lowest.", "r²SCAN+rVV10 can choose the wrong magnetic order, or give one to a crystal that really has none."], "caution": "The crystal's structure or ground state is in some doubt; see the notes after the results.", "values": {"sites": {"Tl": {"Vzz_1e21_V_per_m2": -3.01, "asymmetry": 0.0}, "Os": {"Vzz_1e21_V_per_m2": 32.8, "asymmetry": 0.0, "Vzz_axis": "along c (towards a neighbouring Br)", "isotope": "189Os", "quadrupole_coupling_size_MHz": 683, "highest_NQR_line_MHz": 341}, "Br1": {"Vzz_1e21_V_per_m2": 32.6, "asymmetry": 0.0, "isotope": "79Br", "quadrupole_coupling_size_MHz": 243, "highest_NQR_line_MHz": 122}, "Br2": {"Vzz_1e21_V_per_m2": 33.5, "asymmetry": 0.23, "isotope": "79Br", "quadrupole_coupling_size_MHz": 250, "highest_NQR_line_MHz": 126}}}, "structure": {"cell": {"a": 7.388, "c": 9.66}, "sites": [["Tl", "4d", 0, 0.5, 0.25], ["Os", "2a", 0, 0, 0], ["Br", "4e", 0, 0, 0.2535], ["Br", "8h", 0.239, 0.239, 0]], "relaxed_in": "r²SCAN+rVV10", "starting_structure": "a calculated one, made by putting other elements into a structure from the Materials Project or the Crystallography Open Database and relaxing it with the learned potential PET-OMat"}, "ground_state": {"method": "r²SCAN+rVV10", "program": "dft", "energy_above_hull_meV_per_atom": 0, "magnetic_order": "antiferromagnetic", "kind_of_order_is_decided_in_this_method": false}, "notes_on_the_results": {"notes": ["By Löwdin's projections in the DFT code, Os's d orbitals hold 6.54 electrons, and dxy + dx²−y² − (dxz + dyz)/2 − dz² is +0.62, with z along the axis of Vzz. These counts move charge from anions to cations, so they compare only between sites with like neighbours, and to about 0.03 electron. A positive imbalance makes Vzz more positive, but uneven p orbitals, which aren't counted, often outweigh it.", "The remaining notes are on the crystal's structure and ground state.", "The crystal's relaxation began in space group Fm-3m with 9 atoms in the primitive cell, and didn't keep that symmetry.", "The magnetic order is undecided, since the states that were compared may fill their orbitals differently.", "Against the structure on which the magnetic orders were first compared, the lowest one's relaxation strains the crystal by up to 4.9% and shifts atoms by up to 0.10 Å."]}, "run_times": {"this_property": ["r²SCAN+rVV10 single point with electric field gradients (18 atoms, 72 k-points, spin-polarised): 96 s on 4 vCPUs (Intel Xeon).", "r²SCAN+rVV10 single point (18 atoms, 72 k-points, spin-polarised): 12 s on 16 vCPUs (AMD EPYC).", "Together these used 9.6 vCPU-minutes."]}}